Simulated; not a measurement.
{"material": "amorphous Ta₆₂Ge₁₇Ti₁₃Hf₈ oxide", "family": "optical oxide films and glasses", "design": {"base": "Ta", "second": "Ti", "second_percent": 13, "third": "Ge", "third_percent": 17, "fourth": "Hf", "fourth_percent": 8}, "nominal_atomic_percent": {"Ge": 5.14, "Hf": 2.42, "O": 69.79, "Ta": 18.73, "Ti": 3.93}, "method": "One cell of this glass, which learned potentials quenched from the melt and DFT then relaxed. One cell's values scatter about the glass's. Springs kept the hot anions from pairing. So fast a quench leaves more disorder than a real glass has, and the composition may really crystallise or unmix. VASP then calculated the cells in r²SCAN+rVV10 at one k-point, without spin. A cell counts as relaxed if no force is over 0.15 eV/Å. A learned potential proposes how the ions follow a strain or a field, and directions in which it slides are pinned. That can leave one cell's modulus a fifth too high. The moduli are Voigt's averages, an upper bound. Neighbours are counted within 1.32 times the cation's usual distance to its three nearest anions, and their means are over the cations. The mean bond length averages each kind of bond's median. The formation energy is from the elements' crystals and molecules, whose runs had their own cutoff and k-meshes, with no correction. The electrons' responses are plain r²SCAN's. The spectrum is of independent electrons on a finer mesh, with the empty bands raised by HSE06's shift. Tauc's line is fitted where α is 30,000 to 200,000 per cm, and no gap is given where it ends well below the cells' lowest transitions. The index is at 633 nm, from ε∞ in a finite field, with that spectrum's dispersion.", "check_against_measurements": {"summary": "Against measurements on dense films and bulk glasses of oxides and oxynitrides, this method's mean error, and its root-mean-square error in a change, were: density 1% low and 5% (45 cases); Young's modulus 18% low and 21% (29 cases); index 1% high and 3% (34 cases); dielectric constant κ 3% low and 37% (76 cases); Tauc gap 13% low and 23% (31 cases, and 1 with no value). Over amorphous materials of all sorts, they were 1% high and 2% for 50 bond lengths, and 1% high and 13% for 53 coordination numbers. No formation energy or thermal conductivity was compared.", "properties": {"density": {"bar": "met", "least_change_taken_as_resolved": "12%"}, "Young's modulus": {"bar": "missed, with an error in a change of 21% (23% among films), against a bar of 11% and 64% for predicting no change", "least_change_taken_as_resolved": "26%"}, "refractive index": {"bar": "missed, with an error in a change of 4.1% among films, against a bar of 3.5% and 19% for predicting no change", "least_change_taken_as_resolved": "7%"}, "dielectric constant κ": {"bar": "missed, with an error in a change of 37% (45% among films), against a bar of 15% and 90% for predicting no change", "least_change_taken_as_resolved": "57%"}, "Tauc gap": {"bar": "missed, with an error in a change of 23%, against a bar of 9% and 39% for predicting no change", "least_change_taken_as_resolved": "26%"}, "mean bond length": {"bar": "missed, with an error in a change of 2.7% among films, against a bar of 2% and 22% for predicting no change", "least_change_taken_as_resolved": "4%"}, "mean coordination number": {"bar": "missed, with an error in a change of 13% (15% among films), against a bar of 10% and 69% for predicting no change", "least_change_taken_as_resolved": "17%"}}}, "atoms_in_the_cell": {"Ge": 5, "Hf": 2, "O": 67, "Ta": 18, "Ti": 4}, "density_g_per_cm3": 6.065, "youngs_modulus_gpa": 64.416, "mean_coordination": 5.0, "mean_bond_length_angstrom": 1.899, "formation_energy_ev_per_atom": -2.875, "static_dielectric_constant": 12.223, "refractive_index": 1.966, "tauc_gap_ev": 4.705, "bulk_modulus_gpa": 44.976, "shear_modulus_gpa": 25.536, "electronic_dielectric_constant": 3.726, "hse06_gap_between_levels_at_gamma_ev": 4.79, "failures": [], "structure_from_the_learned_potential": {"cubic_cell_side_angstrom": 11.275, "positions_angstrom": {"Ge": [[4.958, 3.078, 4.875], [0.373, 2.414, 7.597], [1.334, 8.833, 8.312], [7.475, 5.484, 1.277], [1.429, 4.507, 9.57]], "Hf": [[11.207, 6.125, 7.336], [3.032, 2.771, 2.129]], "O": [[5.784, 5.836, 9.438], [0.223, 0.117, 3.806], [4.074, 3.766, 3.576], [3.525, 1.013, 2.877], [10.823, 9.324, 1.825], [7.395, 2.003, 1.368], [0.949, 4.1, 7.882], [7.807, 9.267, 6.438], [2.496, 10.722, 5.02], [8.234, 1.633, 9.843], [4.408, 9.624, 3.129], [0.747, 6.13, 9.393], [1.964, 7.904, 0.737], [5.71, 3.169, 9.83], [11.073, 9.312, 5.505], [9.849, 7.483, 7.044], [4.672, 7.094, 2.083], [1.594, 2.021, 0.799], [8.016, 7.3, 9.885], [1.3, 7.521, 7.168], [9.148, 3.549, 4.943], [2.295, 5.238, 5.544], [0.145, 4.169, 10.787], [5.616, 1.097, 8.609], [10.748, 5.203, 2.902], [6.6, 2.981, 4.258], [5.15, 10.08, 5.705], [0.618, 1.744, 9.213], [8.251, 10.117, 10.612], [9.287, 0.294, 1.347], [11.042, 5.391, 5.418], [7.595, 1.613, 6.789], [0.143, 8.747, 9.601], [3.799, 6.35, 10.815], [7.013, 6.675, 6.933], [9.998, 2.767, 7.28], [3.189, 4.69, 1.136], [10.18, 0.407, 6.166], [8.986, 9.636, 3.892], [9.0, 6.965, 4.607], [6.586, 8.147, 4.276], [7.441, 4.096, 8.122], [2.04, 6.307, 2.941], [1.241, 1.576, 6.374], [8.679, 4.915, 0.122], [7.941, 4.956, 2.845], [6.839, 9.561, 1.517], [4.331, 2.622, 0.47], [5.345, 8.363, 7.951], [10.494, 7.144, 0.239], [5.527, 8.556, 10.556], [4.479, 1.514, 5.416], [3.58, 6.207, 8.088], [7.379, 7.228, 1.315], [9.566, 5.537, 8.732], [3.268, 0.569, 10.148], [4.977, 4.216, 6.233], [1.245, 10.368, 7.533], [2.854, 8.672, 9.23], [0.883, 10.603, 11.254], [4.581, 7.221, 5.563], [6.076, 0.343, 11.184], [1.449, 3.39, 3.332], [3.002, 3.901, 9.759], [6.119, 0.294, 3.513], [5.951, 4.843, 0.846], [8.926, 1.096, 3.928]], "Ta": [[4.162, 11.223, 4.312], [6.033, 8.561, 6.165], [10.194, 5.604, 10.524], [7.454, 5.941, 8.512], [1.539, 0.928, 10.638], [4.347, 7.568, 9.345], [10.039, 10.745, 2.869], [9.339, 5.173, 4.108], [0.41, 8.718, 0.246], [0.733, 11.021, 5.745], [3.874, 5.743, 6.339], [1.139, 5.057, 3.954], [7.284, 1.624, 3.175], [7.081, 2.251, 8.493], [5.787, 8.518, 2.668], [7.302, 8.607, 11.093], [9.33, 8.575, 5.561], [4.616, 4.43, 10.864]], "Ti": [[7.911, 0.611, 0.082], [3.114, 6.523, 1.417], [4.933, 1.383, 10.35], [9.156, 1.842, 5.889]]}}, "structure_relaxed_by_dft": {"cubic_cell_side_angstrom": 11.279, "positions_angstrom": {"Ge": [[4.975, 3.089, 4.88], [0.372, 2.414, 7.596], [1.325, 8.83, 8.317], [7.476, 5.48, 1.271], [1.435, 4.508, 9.572]], "Hf": [[11.2, 6.116, 7.344], [3.042, 2.78, 2.118]], "O": [[5.781, 5.842, 9.453], [0.223, 0.104, 3.807], [4.119, 3.759, 3.546], [3.519, 1.018, 2.872], [10.798, 9.33, 1.815], [7.391, 2.027, 1.354], [0.954, 4.099, 7.878], [7.81, 9.285, 6.445], [2.504, 10.723, 5.014], [8.245, 1.638, 9.841], [4.441, 9.631, 3.118], [0.737, 6.129, 9.398], [1.962, 7.911, 0.74], [5.712, 3.174, 9.811], [11.075, 9.302, 5.513], [9.833, 7.471, 7.042], [4.672, 7.094, 2.085], [1.61, 2.025, 0.797], [8.015, 7.301, 9.909], [1.294, 7.511, 7.169], [9.17, 3.519, 4.933], [2.295, 5.243, 5.548], [0.161, 4.156, 10.799], [5.615, 1.098, 8.611], [10.752, 5.192, 2.897], [6.628, 3.001, 4.281], [5.154, 10.093, 5.7], [0.63, 1.754, 9.211], [8.257, 10.142, 10.611], [9.28, 0.311, 1.354], [11.038, 5.382, 5.424], [7.585, 1.617, 6.789], [0.123, 8.737, 9.598], [3.802, 6.358, 10.831], [7.01, 6.684, 6.938], [9.991, 2.769, 7.303], [3.176, 4.694, 1.121], [10.189, 0.407, 6.17], [8.971, 9.618, 3.884], [9.008, 6.96, 4.597], [6.593, 8.136, 4.289], [7.46, 4.111, 8.134], [2.039, 6.324, 2.952], [1.239, 1.577, 6.363], [8.666, 4.903, 0.102], [7.956, 4.933, 2.834], [6.886, 9.573, 1.538], [4.348, 2.634, 0.459], [5.346, 8.379, 7.964], [10.487, 7.136, 0.253], [5.525, 8.568, 10.584], [4.478, 1.519, 5.415], [3.578, 6.213, 8.116], [7.371, 7.229, 1.326], [9.576, 5.554, 8.741], [3.273, 0.565, 10.149], [4.986, 4.228, 6.239], [1.24, 10.371, 7.535], [2.847, 8.676, 9.238], [0.885, 10.598, 11.25], [4.579, 7.234, 5.588], [6.072, 0.341, 11.203], [1.475, 3.393, 3.341], [3.016, 3.905, 9.74], [6.117, 0.338, 3.502], [5.943, 4.846, 0.849], [8.923, 1.07, 3.936]], "Ta": [[4.175, 11.233, 4.296], [6.034, 8.573, 6.178], [10.208, 5.592, 10.539], [7.461, 5.955, 8.526], [1.542, 0.924, 10.64], [4.348, 7.577, 9.366], [10.022, 10.751, 2.879], [9.348, 5.163, 4.112], [0.394, 8.716, 0.245], [0.745, 11.018, 5.741], [3.871, 5.75, 6.361], [1.143, 5.062, 3.959], [7.302, 1.655, 3.172], [7.081, 2.262, 8.504], [5.816, 8.503, 2.667], [7.31, 8.631, 11.11], [9.328, 8.573, 5.562], [4.616, 4.439, 10.854]], "Ti": [[7.908, 0.627, 0.085], [3.108, 6.532, 1.42], [4.936, 1.375, 10.348], [9.153, 1.837, 5.903]]}}, "run_times": ["melt and quench on the learned potential PET-MAD-S 1.6 (with VASP's single points, to correct its pressure), 6 runs (96 to 103 atoms): 8,172 to 16,192 s each on 4 vCPUs (AMD EPYC).", "r²SCAN+rVV10 relaxation in VASP, 6 runs (96 to 103 atoms): 836 to 5,919 s each on 16 vCPUs (AMD EPYC, Intel Xeon).", "r²SCAN response to a field in VASP, 4 runs (96 to 103 atoms): 1,675 to 2,764 s each on 16 vCPUs (AMD EPYC, Intel Xeon).", "r²SCAN+rVV10 force constants in VASP, 4 runs (96 to 103 atoms): 1,247 to 1,884 s each on 16 vCPUs (AMD EPYC, Intel Xeon).", "r²SCAN+rVV10 elastic constants in VASP, 6 runs (96 to 103 atoms): 1,409 to 2,669 s each on 16 vCPUs (AMD EPYC, Intel Xeon).", "HSE06 levels in VASP, 4 runs (96 to 103 atoms): 251 to 373 s each on 16 vCPUs (AMD EPYC, Intel Xeon).", "r²SCAN optical spectrum in VASP, 4 runs (96 to 103 atoms): 886 to 1,128 s each on 16 vCPUs (AMD EPYC, Intel Xeon)."]}